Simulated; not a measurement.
{"formula": "Pd3Au2Zn2", "space_group": "C2/m", "property": "Mössbauer parameters", "of": {"nucleus": "197Au"}, "method": {"name": "r²SCAN", "program": "dft", "known_error": "Those of linear gold(I) were 11 to 38% too small, and those of square-planar gold(III) up to 1.9 mm/s off, most of all where the measured one is near zero."}, "notes": ["Spin–orbit coupling is left out, which can move the gradients at and beside Au. In our tests it moved some heavy elements' by next to nothing, and Bi's in Bi₂Se₃ by over half."], "structure": {"cell": {"a": 8.67, "b": 3.929, "c": 6.441, "beta": 102.64}, "sites": [["Pd", "2a", 0, 0, 0], ["Pd", "4i", 0.137, 0, 0.4296], ["Au", "4i", 0.4077, 0, 0.2622], ["Zn", "4i", 0.3013, 0, 0.8313]], "relaxed_in": "r²SCAN", "starting_structure": "a calculated one from the Alexandria database"}, "values": {"sites": {"Au": {"isomer_shift_mm_per_s": null, "quadrupole_splitting_mm_per_s": 1.24, "Vzz_1e21_V_per_m2": 11.7, "asymmetry": 0.13, "Vzz_axis": "at 59° to its shortest bond (to Zn)"}}}, "ground_state": {"method": "r²SCAN", "program": "dft", "energy_above_hull_meV_per_atom": 63, "magnetic_order": "none"}, "notes_on_the_results": {"notes": ["The parameters are for atoms at rest. Velocities are for the γ ray of 77.3 keV. The splitting has the sign of eQVzz, for the ground level's tabulated quadrupole moment Q of +547 mb (Stone, IAEA, INDC(NDS)-0833, 2021).", "At Au the isomer shift comes out as +1.59 mm/s.", "By Löwdin's projections in the DFT code, Au's d orbitals hold 9.76 electrons, and dxy + dx²−y² − (dxz + dyz)/2 − dz² is −0.01, with z along the axis of Vzz. These counts move charge from anions to cations, so they compare only between sites with like neighbours, and to about 0.03 electron. A positive imbalance makes Vzz more positive, but uneven p orbitals, which aren't counted, often outweigh it.", "The isomer shift is against a source in Pt, from the density at the nucleus by a straight line that is fitted to the measured shifts of 12 sites. It misses those by nearly a fifth of their range, so the shift isn't given as a value."]}, "run_times": {"this_property": ["r²SCAN single point with electric field gradients (7 atoms, 3,750 k-points): 64 s on 16 vCPUs (Intel Xeon).", "r²SCAN single point with electric field gradients on a coarser k-mesh as a check (7 atoms, 1,728 k-points): 64 s on 4 vCPUs (Intel Xeon).", "r²SCAN single point (7 atoms, 810 k-points): 44 s on 4 vCPUs (AMD EPYC).", "Together these used 24 vCPU-minutes."]}}